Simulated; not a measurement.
{"formula": "Th4GeAsSe2", "space_group": "P2/m", "property": "Bader charges", "method": {"name": "r²SCAN+rVV10, with Bader's analysis of the density", "program": "our DFT code", "known_error": "In our tests on over 100 crystals, our DFT code's and VASP's mean charges of an element differed by 0.01 e in the median, and by about 0.3 e at most, in perchlorates, where our DFT code's match a calculation with all the electrons."}, "notes": ["A Bader charge is not an oxidation state: in a salt it's usually smaller, and in an alloy it also counts how the atoms share the space.", "Our own script averages the atoms' charges, and gives any maximum of the density on a bond between two like atoms of a non-metal or metalloid to those atoms.", "Electrons between the atoms, as in an electride, count as an atom's unless the density has a maximum there.", "The values leave out spin–orbit coupling."], "structure": {"cell": {"a": 7.296, "b": 4.247, "c": 7.35, "beta": 109.65}, "sites": [["Th", "2m", 0.2419, 0, 0.7487], ["Th", "2n", 0.2413, 0.5, 0.2457], ["Ge", "1a", 0, 0, 0], ["As", "1f", 0, 0.5, 0.5], ["Se", "1e", 0.5, 0.5, 0], ["Se", "1g", 0.5, 0, 0.5]], "relaxed_in": "r²SCAN+rVV10", "starting_structure": "a calculated one from the Alexandria database"}, "values": {"mean_charges_e": {"Th": 1.75, "Ge": -2.0, "As": -1.89, "Se": -1.55}, "mean_basin_volumes_Å3": {"Th": 24.2, "Ge": 30.0, "As": 29.6, "Se": 29.1}}, "ground_state": {"method": "r²SCAN+rVV10", "program": "our DFT code", "energy_above_hull_meV_per_atom": 0, "magnetic_order": "none"}, "run_times": {"this_property": ["Our DFT code, r²SCAN+rVV10 single point with Bader charges (8 atoms, 420 k-points): 17 s on 16 vCPUs (Intel Xeon)."]}}